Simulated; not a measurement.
{"formula": "Bi2FeGaO6", "space_group": "P2_1/c", "property": "magnetic ground state among collinear orders", "method": {"name": "r²SCAN+U (U = 2.5 eV on Fe)", "program": "dft", "known_error": "On oxides and halides with a U in our tests, it told rightly whether a magnet has a net moment or is an antiferromagnet in 158 of 184, missed measured ordered moments by 0.3 μB on average, and gave an order to 10 of 11 that really have none. Its competing phases and elements may have used any of our builds. Put on one zero, their energies agreed within 0.13 meV per atom in nine of ten, but about one magnetic run in fifty ended in another state."}, "notes": ["The moments are spins alone, and a site's is that within a sphere whose radius is about 0.4 of its atom's shortest bond.", "A label such as O1 counts that element's sites, in the structure's order.", "The values with spin–orbit coupling rest on a further run, with no atom moved and the spins started along c. All the others leave it out.", "In our tests on oxides, the gap in r²SCAN with a U missed measured ones by 0.5 eV on average, and was about as often too wide as too narrow.", "With spin–orbit coupling a gap in r²SCAN+U is usually too narrow, so it needn't be nearer the real one than the gap without."], "caution": "Some of these results are doubtful; see the notes after them.", "values": {"magnetic_order": "antiferromagnetic", "kind_of_order_is_decided_in_this_method": true, "net_moment_μB_per_formula_unit": 0.0, "site_moments_μB": {"Fe": [4.0, -4.0], "O1": [0.09, -0.09], "O2": [0.09, -0.09], "O3": [0.09, -0.09]}, "with_spin_orbit": {"sizes_of_spin_moments_μB": {"Fe": 4.0}}, "without_it_on_the_same_k_points": {"sizes_of_spin_moments_μB": {"Fe": 4.0}}, "list_of_orders": [{"order": "the ground state's order (spins opposed in all of the Fe–Fe pairs at 5.42 Å, half at 5.51 Å and all at 5.63 Å)", "energy_meV_per_magnetic_atom": -16.5}, {"order": "spins opposed in none of the Fe–Fe pairs at 5.42 Å, all at 5.51 Å and none at 5.63 Å", "energy_meV_per_magnetic_atom": -16.1}, {"order": "spins opposed in none of the Fe–Fe pairs at 5.42 Å, half at 5.51 Å and all at 5.63 Å", "energy_meV_per_magnetic_atom": -13.2}, {"order": "spins opposed in all of the Fe–Fe pairs at 5.42 Å, half at 5.51 Å and none at 5.63 Å", "energy_meV_per_magnetic_atom": -11.1}, {"order": "parallel spins", "energy_meV_per_magnetic_atom": 0}]}, "structure": {"cell": {"a": 5.424, "b": 5.626, "c": 9.482, "beta": 124.83}, "sites": [["Bi", "4e", 0.2418, 0.0481, 0.7495], ["Fe", "2a", 0, 0, 0], ["Ga", "2d", 0.5, 0, 0.5], ["O", "4e", 0.1551, 0.1979, 0.4562], ["O", "4e", 0.2612, 0.7032, 0.4554], ["O", "4e", 0.3451, 0.0259, 0.2526]], "relaxed_in": "r²SCAN+U (U = 2.5 eV on Fe)", "starting_structure": "a calculated one from the Alexandria database"}, "ground_state": {"method": "r²SCAN+U", "program": "dft", "energy_above_hull_meV_per_atom": 57}, "notes_on_the_results": {"notes": ["By their coarse meshes of k-points, the list's energies can be several meV off.", "Another structure of this formula, one from the Materials Project in space group P1, lies 35 meV per atom below the crystal.", "Spins are opposed in all of the Fe–Fe pairs at 5.42 Å and in half at 5.51 Å. The spins form alternating (1 1 −1) layers, 3.9 Å apart.", "This is the lowest state found from nine collinear starts. The list's distances and energies, per Fe, are from rougher runs with fewer k-points, on the structure relaxed from parallel spins. With the full k-points, and relaxed only where that promised a gain, this state lies 16.4 meV per Fe below parallel spins. Relaxing this order promised next to no gain, so its structure is the one to which the parallel start relaxed. The list leaves out further states, from −8.0 up.", "The ground state's band edges weren't searched for again with spin–orbit coupling, so its gap with that may be too wide."]}}